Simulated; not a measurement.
{"series": "Mn in conducting borides, oxides and phosphides, on a metal's site", "what_changes": "the host", "about": "These values are gathered from the members' own records, and the series may have further members that aren't given here. A pair of members is compared in the methods that have both. The methods disagree on it if two put it in opposite orders, each by more than any stated margin, and it's otherwise too close to tell if one is within that margin. Signs are counted likewise. A percentage is null where the mean size is within the margin. Agreement between methods doesn't show that they're right.", "quantities": [{"quantity": "the solution energy from the guest's element, with the replaced atom going to its own pure element, in eV", "methods_and_checks": [{"for": ["TiB₂ (Ti site)", "ZrB₂ (Zr site)", "NbB₂ (Nb site)", "MoP (Mo site)", "HfB₂ (Hf site)", "TaB₂ (Ta site)", "IrO₂ (Ir site)"], "about": "Calculated in the DFT code at 0 K, at r²SCAN's structures, which began from a learned potential's search. The other methods are single points. These solution energies haven't been checked against measurements."}, {"for": ["RuO₂ (Ru site)"], "about": "The other methods are single points. These solution energies haven't been checked against measurements."}], "members": [{"member": "TiB₂ (Ti site)", "note": "Its own record lists a doubt.", "r²SCAN": 2.95, "PBEsol": 3.21, "RPBE": 2.89, "optB86b-vdW": 3.12}, {"member": "ZrB₂ (Zr site)", "note": "Its own record lists a doubt.", "r²SCAN": 3.05, "PBEsol": 3.7, "RPBE": 3.17, "optB86b-vdW": 3.52}, {"member": "NbB₂ (Nb site)", "note": "Its own record lists a doubt.", "r²SCAN": 1.14, "PBEsol": 1.69, "RPBE": 1.33, "optB86b-vdW": 1.5}, {"member": "MoP (Mo site)", "r²SCAN": 0.9, "PBEsol": 0.96, "RPBE": 0.83, "optB86b-vdW": 0.89}, {"member": "RuO₂ (Ru site)"}, {"member": "HfB₂ (Hf site)", "note": "Its own record lists a doubt.", "r²SCAN": 2.91, "PBEsol": 3.53, "RPBE": 2.97, "optB86b-vdW": 3.33}, {"member": "TaB₂ (Ta site)", "note": "Its own record lists a doubt.", "r²SCAN": 0.66, "PBEsol": 1.23, "RPBE": 0.83, "optB86b-vdW": 1.01}, {"member": "IrO₂ (Ir site)", "r²SCAN": -2.93, "PBEsol": -2.41, "RPBE": -2.58, "optB86b-vdW": -2.54}]}, {"quantity": "the migration barrier of the guest and a vacancy as a pair, along the easiest direction, in eV", "methods_and_checks": [{"for": ["TiB₂ (Ti site)", "ZrB₂ (Zr site)", "NbB₂ (Nb site)", "MoP (Mo site)", "HfB₂ (Hf site)", "TaB₂ (Ta site)", "IrO₂ (Ir site)"], "about": "Calculated in the DFT code at 0 K, at r²SCAN's structures, which began from a learned potential's search. The other methods are single points. In compounds, activation energies were on average 51% off the measured ones, and 9 of 10 were too high. That misses our mark for the values."}, {"for": ["RuO₂ (Ru site)"], "about": "The other methods are single points. In compounds, activation energies were on average 51% off the measured ones, and 9 of 10 were too high. That misses our mark for the values."}], "members": [{"member": "TiB₂ (Ti site)", "note": "Its own record lists a doubt.", "r²SCAN": 5.52, "PBEsol": 5.7, "RPBE": 5.28, "optB86b-vdW": 5.48}, {"member": "ZrB₂ (Zr site)", "note": "Its own record lists a doubt.", "r²SCAN": 4.93, "PBEsol": 5.07, "RPBE": 4.78, "optB86b-vdW": 4.89}, {"member": "NbB₂ (Nb site)", "note": "A host atom's hop limits the path, and atoms can take wrong sites well under its top. Cycles with two host atoms on wrong sites weren't tried, so the barrier is an upper bound. Its own record lists a doubt.", "r²SCAN": 5.4, "PBEsol": 5.34, "RPBE": 5.06, "optB86b-vdW": 5.07}, {"member": "MoP (Mo site)", "r²SCAN": 3.81, "PBEsol": 3.87, "RPBE": 3.61, "optB86b-vdW": 3.72}, {"member": "RuO₂ (Ru site)"}, {"member": "HfB₂ (Hf site)", "note": "Its own record lists a doubt.", "r²SCAN": 5.34, "PBEsol": 5.4, "RPBE": 5.05, "optB86b-vdW": 5.19}, {"member": "TaB₂ (Ta site)", "note": "A host atom's hop limits the path, and atoms can take wrong sites well under its top. Cycles with two host atoms on wrong sites weren't tried, so the barrier is an upper bound. Its own record lists a doubt.", "r²SCAN": 5.46, "PBEsol": 5.21, "RPBE": 4.92, "optB86b-vdW": 4.93}, {"member": "IrO₂ (Ir site)", "note": "Its own record lists a doubt.", "r²SCAN": 4.6, "PBEsol": 4.31, "RPBE": 3.82, "optB86b-vdW": 4.18}]}, {"quantity": "the activation energy at a fixed concentration of vacancies, in eV", "methods_and_checks": [{"for": ["TiB₂ (Ti site)", "ZrB₂ (Zr site)", "NbB₂ (Nb site)", "MoP (Mo site)", "HfB₂ (Hf site)", "TaB₂ (Ta site)", "IrO₂ (Ir site)"], "about": "Calculated in the DFT code at 0 K, at r²SCAN's structures, which began from a learned potential's search. The other methods are single points. In compounds, activation energies were on average 51% off the measured ones, and 9 of 10 were too high. That misses our mark for the values."}, {"for": ["RuO₂ (Ru site)"], "about": "The other methods are single points. In compounds, activation energies were on average 51% off the measured ones, and 9 of 10 were too high. That misses our mark for the values."}], "members": [{"member": "TiB₂ (Ti site)", "note": "Its own record lists a doubt.", "r²SCAN": 5.48, "PBEsol": 5.34, "RPBE": 5.05, "optB86b-vdW": 5.17}, {"member": "ZrB₂ (Zr site)", "note": "Its own record lists a doubt.", "r²SCAN": 5.08, "PBEsol": 5.02, "RPBE": 4.8, "optB86b-vdW": 4.87}, {"member": "NbB₂ (Nb site)", "note": "A host atom's hop limits the path, and atoms can take wrong sites well under its top. Cycles with two host atoms on wrong sites weren't tried, so the barrier is an upper bound. Its own record lists a doubt.", "r²SCAN": 5.38, "PBEsol": 5.35, "RPBE": 5.05, "optB86b-vdW": 5.08}, {"member": "MoP (Mo site)", "r²SCAN": 3.73, "PBEsol": 3.86, "RPBE": 3.57, "optB86b-vdW": 3.7}, {"member": "RuO₂ (Ru site)"}, {"member": "HfB₂ (Hf site)", "note": "Its own record lists a doubt.", "r²SCAN": 5.58, "PBEsol": 5.44, "RPBE": 5.16, "optB86b-vdW": 5.26}, {"member": "TaB₂ (Ta site)", "note": "A host atom's hop limits the path, and atoms can take wrong sites well under its top. Cycles with two host atoms on wrong sites weren't tried, so the barrier is an upper bound. Its own record lists a doubt.", "r²SCAN": 5.45, "PBEsol": 5.24, "RPBE": 4.93, "optB86b-vdW": 4.95}, {"member": "IrO₂ (Ir site)", "note": "Its own record lists a doubt.", "r²SCAN": 4.53, "PBEsol": 4.22, "RPBE": 3.74, "optB86b-vdW": 4.1}]}, {"quantity": "the binding energy of the lowest pair of the guest and a vacancy, positive where they attract, in eV", "methods_and_checks": [{"for": ["TiB₂ (Ti site)", "ZrB₂ (Zr site)", "NbB₂ (Nb site)", "MoP (Mo site)", "HfB₂ (Hf site)", "TaB₂ (Ta site)", "IrO₂ (Ir site)"], "about": "Calculated in the DFT code at 0 K, at r²SCAN's structures, which began from a learned potential's search. The other methods are single points. In compounds, activation energies were on average 51% off the measured ones, and 9 of 10 were too high. That misses our mark for the values."}, {"for": ["RuO₂ (Ru site)"], "about": "The other methods are single points. In compounds, activation energies were on average 51% off the measured ones, and 9 of 10 were too high. That misses our mark for the values."}], "members": [{"member": "TiB₂ (Ti site)", "note": "Its own record lists a doubt.", "r²SCAN": 0.04, "PBEsol": 0.36, "RPBE": 0.22, "optB86b-vdW": 0.3}, {"member": "ZrB₂ (Zr site)", "note": "Its own record lists a doubt.", "r²SCAN": -0.14, "PBEsol": 0.05, "RPBE": -0.02, "optB86b-vdW": 0.02}, {"member": "NbB₂ (Nb site)", "note": "A host atom's hop limits the path, and atoms can take wrong sites well under its top. Cycles with two host atoms on wrong sites weren't tried, so the barrier is an upper bound. Its own record lists a doubt.", "r²SCAN": 0.02, "PBEsol": -0.01, "RPBE": 0.0, "optB86b-vdW": 0.0}, {"member": "MoP (Mo site)", "r²SCAN": 0.08, "PBEsol": 0.01, "RPBE": 0.04, "optB86b-vdW": 0.02}, {"member": "RuO₂ (Ru site)"}, {"member": "HfB₂ (Hf site)", "note": "Its own record lists a doubt.", "r²SCAN": -0.24, "PBEsol": -0.05, "RPBE": -0.11, "optB86b-vdW": -0.07}, {"member": "TaB₂ (Ta site)", "note": "A host atom's hop limits the path, and atoms can take wrong sites well under its top. Cycles with two host atoms on wrong sites weren't tried, so the barrier is an upper bound. Its own record lists a doubt.", "r²SCAN": 0.01, "PBEsol": -0.03, "RPBE": -0.01, "optB86b-vdW": -0.02}, {"member": "IrO₂ (Ir site)", "note": "Its own record lists a doubt.", "r²SCAN": 0.07, "PBEsol": 0.09, "RPBE": 0.08, "optB86b-vdW": 0.08}]}]}